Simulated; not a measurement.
{"formula": "La6P2SBr3", "space_group": "C2/m", "property": "relaxed structure and formation energy", "method": {"name": "r²SCAN+rVV10", "program": "dft"}, "notes": ["A learned potential took the relaxation's first steps, and DFT finished it. No distortion of lower symmetry was looked for, except any that an order of spins or orbitals brings, so the crystal may be unstable against one.", "The hull is built from a list of measured and predicted phases of these elements, in the same method. Most of those were relaxed by a learned potential and then loosely by DFT, which in a few left the potential's cell as it was.", "The states at the Fermi level are averaged over about 0.1 eV.", "A label such as La1 counts that element's sites, in the structure's order.", "Our list of phases has no other structure of this formula, so none was compared."], "structure": {"cell": {"a": 7.307, "b": 12.654, "c": 7.661, "beta": 108.53}, "sites": [["La", "4i", 0.2628, 0, 0.7895], ["La", "8j", 0.2366, 0.1667, 0.21], ["P", "4g", 0, 0.3336, 0], ["S", "2a", 0, 0, 0], ["Br", "2d", 0, 0.5, 0.5], ["Br", "4h", 0, 0.1683, 0.5]], "relaxed_in": "r²SCAN+rVV10", "before_relaxation": {"source": "a calculated one from the Alexandria database", "space_group": "C2/m", "cell": {"a": 7.323, "b": 12.687, "c": 7.742, "beta": 108.39}, "sites": [["La", "4i", 0.2635, 0, 0.7921], ["La", "8j", 0.2355, 0.1666, 0.2072], ["P", "4g", 0, 0.3336, 0], ["S", "2a", 0, 0, 0], ["Br", "2d", 0, 0.5, 0.5], ["Br", "4h", 0, 0.1687, 0.5]]}}, "values": {"formation_energy_eV_per_atom": -1.906, "energy_above_hull_meV_per_atom": 4, "cohesive_energy_eV_per_atom": 5.24, "band_gap_eV": 0.0, "states_at_fermi_level_per_eV_per_atom": 0.47, "unenhanced_sommerfeld_coefficient_mJ_per_K2_per_mol_of_atoms": 1.1, "density_g_per_cm3": 5.77, "volume_Å3_per_atom": 27.98, "magnetic_order": "none", "dimensions_of_bonding": 3, "is_polar": false, "nearest_neighbours_Å": {"La–P": 2.87, "La–S": 2.87, "La–Br": 3.21}, "neighbours": {"La1": "1 S at 2.87 Å, 2 P at 2.87 Å and 3 Br (1 at 3.22 and 2 at 3.23 Å) [LaSP₂Br₃ octahedron, angles 82 to 94°]", "La2": "1 S at 2.87 Å, 2 P at 2.87 and 2.88 Å and 3 Br (1 at 3.21 and 2 at 3.22 Å) [LaSP₂Br₃ octahedron, angles 82 to 94°]", "P": "6 La (4 at 2.87 and 2 at 2.88 Å)", "S": "6 La at 2.87 Å", "Br1": "6 La at 3.22 Å", "Br2": "6 La (2 at 3.21, 2 at 3.22 and 2 at 3.23 Å)"}, "shortest_distances_of_other_pairs_Å": {"La–La": 3.9}, "lowest_mixture_of_other_formulas": [{"formula": "La2PBr", "space_group": "R-3m", "share_of_atoms": 0.5, "formation_energy_eV_per_atom": -1.842, "structure_is_from": "Alexandria"}, {"formula": "La3PBr3", "space_group": "I4_132", "share_of_atoms": 0.292, "formation_energy_eV_per_atom": -1.981, "structure_is_from": "the Materials Project"}, {"formula": "LaS", "space_group": "Fm-3m", "share_of_atoms": 0.167, "formation_energy_eV_per_atom": -2.466, "structure_is_from": "the Materials Project"}, {"formula": "La", "share_of_atoms": 0.042}], "energy_above_that_mixture_meV_per_atom": 4}, "notes_on_the_results": {"notes": ["Through its 2 P, 1 S and 3 Br, each La shares edges with 12 La, and corners with 6 La (La–S/P/Br–La 179 to 180°).", "The formation energy is relative to double hcp La, black P (measured enthalpies usually start from red P or else from white P, which lies higher), orthorhombic S₈ and solid Br₂.", "No lower state came from starting with parallel spins."], "on_the_method": {"known_error": "On compounds with a large volume per atom in our tests, it missed measured formation enthalpies by 0.06 eV per atom and volumes by 1.7% on average. Its competing phases and elements may have used any of our builds. Put on one zero, their energies agreed within 0.13 meV per atom in nine of ten, but about one magnetic run in fifty ended in another state."}}, "run_times": {"relaxation_and_ground_state": ["The learned potential PET-MAD, first guess at the structure, which DFT may not use (12 atoms): 12 s on 4 vCPUs (AMD EPYC).", "r²SCAN+rVV10 single point (12 atoms, 30 k-points, spin-polarised): 56 s on 4 vCPUs (Intel Xeon).", "r²SCAN+rVV10 single point, 4 runs (12 atoms): from 6 s to 14 s (both of those: 96 k-points, spin-polarised, light settings) on 16 vCPUs, summing to 40 s.", "r²SCAN+rVV10 relaxation (12 atoms, 5×5×5 k-mesh, 5 steps): 12 s on 16 vCPUs (AMD EPYC).", "r²SCAN+rVV10 single point with band energies (12 atoms, 160 k-points, bands at 209 k-points): 12 s on 16 vCPUs (AMD EPYC).", "Together these used 22 vCPU-minutes."]}}